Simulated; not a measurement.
{"step": "CH3CO* → CH3* + CO*", "face": "Rh(100)", "about": "Part of a network of reactions for the thermal atomic layer deposition of Rh on itself. The slab was cut from the crystal at rev-vdW-DF2's lattice (a = 3.811 Å), and is 7.6 Å thick, with its lowest 60% of atoms held. In rev-vdW-DF2 its surface energy is 14% above that of the lowest face that was tried, (111). In rev-vdW-DF2's tests of this slab with Cl, CO and an adatom, a finer k-mesh than the energies' moved an energy of adsorption by up to 0.01 eV (0.6%), a wider cell (where the site was the same) by 0.007 eV (0.4%), and more held layers by 0.02 eV (1.1%), where the percentages are of those energies' mean size.", "method": "Plane-wave PAW DFT in our DFT code. rev-vdW-DF2 made the structures and vibrations, from starts that learned potentials proposed, and r²SCAN+rVV10, optB88-vdW and RPBE are single points on those structures. optB88-vdW is close kin to rev-vdW-DF2, so their agreement shows little, and RPBE has no dispersion, so it binds large fragments too weakly. A star marks what is adsorbed. Each fragment is alone in its cell on a clean face, where a film that grows is crowded and rough. Energies are electronic, with no zero-point energy unless they say so. The slab is Rh80, with its lowest 48 atoms held, in a cell of 1.16 nm² by 25 Å, with a dipole correction. Its k-mesh is 2×2 shifted for structures and 3×3 for energies, which are extrapolated from a Gaussian smearing of 0.2 eV. Each energy had a search for lower electronic states. rev-vdW-DF2's also tested for a magnet, and the other methods have spin only where it found one. Wavenumbers are with the slab held still, so by the reduced mass the stretch of a bond to one of its atoms is too low, by up to about half where that atom is much the lighter. Reactants and products are each at their lowest found, and apart, from runs that aren't among those timed here. Atoms count as bonded within 1.22 times the sum of their covalent radii plus 0.1 Å, and hollows of different stacking aren't told apart.", "search": "The learned potential PET-MAD began 18 scans and 40 guesses with the bonds half made, and refined the lowest, which it also tried at 24 other places. Another learned potential climbed from 32 copies of the lowest tops. DFT tried 3 of the lowest paths, and a lower one may exist. Moves between sites and conformers are taken to be faster than the step. One calculator jumped between all these structures, which is the likely cause of any warning on its trajectory's energy.", "known_errors": ["Against 15 barriers of small molecules on Ru, Rh, Ir and NiAl, derived from measurements (three are those of functionals that match molecular beams, one of them RPBE), the mean absolute error was 0.41 eV (46% of the mean size) in rev-vdW-DF2, 0.50 (55%) in r²SCAN+rVV10, 0.35 (39%) in optB88-vdW and 0.16 (18%) in RPBE. On average rev-vdW-DF2 put the 7 from the gas 0.56 eV (77%) too low, the 5 splittings on the surface 0.29 eV (31%) too low and the 3 recombinations 0.28 eV (22%) too high. In rev-vdW-DF2, 29 differences between them of over 0.2 eV (0.87 on average) were 58% off, and 86% had the right sign. So rev-vdW-DF2 missed our pass mark (0.2 eV and 25%, with differences under 50% off and 85% right in sign). RPBE met it. Trends between faces are barely tested. No measured case had a halogen, a precursor or a large ligand, or was on Mo or a silicide.", "A random 162 steps were searched again on PET-MAD alone, about three times as hard and from another seed. In rev-vdW-DF2 its top was over 0.1 eV lower (about 14% of a typical barrier) in 24, and that much higher in 11. Only 10 of the lower ones were converged saddles that lead to the products, and those were at most 0.5 eV lower.", "As a test of the program alone, VASP made r²SCAN+rVV10 single points on the same structures for 1099 steps of smaller fragments without spin. Its barriers differed from our DFT code's by a mean 0.004 eV (0.6% of their mean size), and by at most 0.03."], "outcome": "The top is a saddle that was converged on DFT's forces, with a negative curvature along its mode. DFT relaxations from its two sides gave the structures before and after it. Those could stop at 0.05 eV/Å, so either may be a shelf and no true minimum.", "top_above_the_reactants_eV": {"rev-vdW-DF2": 1.07, "r²SCAN+rVV10": 1.03, "optB88-vdW": 1.09, "RPBE": 1.1, "range": "0.07 eV, 7% of their mean size (0.06 eV without RPBE)"}, "reaction_energy_eV": {"rev-vdW-DF2": -0.16, "r²SCAN+rVV10": -0.2, "optB88-vdW": -0.16, "RPBE": -0.3, "range": "0.14 eV, 68% of their mean size (0.04 eV without RPBE)", "signs": "agree"}, "rates": {"about": "By transition-state theory, at kT/h over the highest in free energy of the top and the two sides, with no tunnelling, diffusion or count of equivalent paths. Where two fragments meet, a constant is per site, and is to be multiplied by both coverages. The adsorbate's atoms vibrate harmonically on a rigid slab, with imaginary modes and those under 50 cm⁻¹ raised to that, which understates the entropy of what is loosely bound.", "°C": [200, 300, 400], "forward": {"rev-vdW-DF2_zero_point_change_to_the_top_eV": -0.08, "rev-vdW-DF2_prefactor_over_the_top_at_300_°C_per_s": "1.2e+13", "log10_rate_constant_per_s": {"rev-vdW-DF2": [2.4, 4.4, 5.7], "r²SCAN+rVV10": [2.9, 4.7, 6.0], "optB88-vdW": [2.2, 4.2, 5.6], "RPBE": [2.1, 4.1, 5.5], "range": [0.8, 0.6, 0.5], "range_without_RPBE": [0.7, 0.5, 0.4]}}, "backward": {"rev-vdW-DF2_zero_point_change_to_the_top_eV": 0.04, "rev-vdW-DF2_prefactor_over_the_top_at_300_°C_per_s": "9.2e+11", "log10_rate_constant_per_s": {"rev-vdW-DF2": [-1.6, 0.8, 2.4], "r²SCAN+rVV10": [-1.5, 0.9, 2.5], "optB88-vdW": [-1.8, 0.6, 2.3], "RPBE": [-3.4, -0.7, 1.2], "range": [1.9, 1.6, 1.3], "range_without_RPBE": [0.3, 0.3, 0.2]}}}, "in_rev-vdW-DF2": {"apart": {"CH3CO*": "C to 2 Rh; O to 2 Rh", "CH3*": "C to 2 Rh; H to 1 Rh", "CO*": "C to 2 Rh"}, "along_the_path": {"before": {"eV_against_the_top_on_the_structures_mesh": -1.05, "parting_C1–C5_Å": 1.51, "bonded": "C to 2 Rh; O to 2 Rh"}, "top": {"eV_against_the_top_on_the_structures_mesh": 0.0, "parting_C1–C5_Å": 1.98, "bonded": "C to 1 Rh; C to 2 Rh; O to 2 Rh"}, "after": {"eV_against_the_top_on_the_structures_mesh": -1.06, "parting_C1–C5_Å": 3.13, "bonded": "C to 2 Rh; H to 1 Rh; C to 4 Rh"}}, "at_the_top": {"bonds_to_the_slab_Å": {"C1–Rh(s)": [2.23], "C5–Rh(s)": [1.96, 1.97], "O6–Rh(s)": [2.25, 2.31]}, "own_bonds_Å": {"C1–H2": 1.1, "C1–H3": 1.09, "C1–H4": 1.1, "C5–O6": 1.27}, "bader_charge_e": -0.47, "bader_charges_e": {"C1": -0.15, "H2": 0.06, "H3": 0.05, "H4": 0.06, "C5": 0.58, "O6": -1.06}, "work_function_eV": {"clean": 5.37, "with_it": 5.08}, "d_band_centre_of_the_bonded_atoms_when_clean_eV": -1.69, "largest_move_of_a_slab_atom_Å": 0.24, "wavenumbers_cm-1": "411i 111 162 194 233 302 361 423 479 750 777 1145 1293 1360 1387 2915 3018 3087", "structure_Å": "C1 0.00 0.00 2.44; H2 -0.45 -1.00 2.36; H3 -0.68 0.75 2.86; H4 0.91 -0.11 3.04; C5 1.17 1.03 1.23; O6 1.23 2.21 1.69; Rh(s) -0.22 0.11 0.22; Rh(s) 2.54 0.16 0.10; Rh(s) -0.21 2.92 0.04; Rh(s) 2.60 2.91 0.05"}}, "run_times": ["a search for a fragment's poses with the learned potential PET-MAD (86 atoms): 687 s on 16 vCPUs (Intel Xeon).", "a search for a step's saddles with the learned potential PET-MAD (86 atoms): 1,195 s on 16 vCPUs (Intel Xeon).", "rev-vdW-DF2 search for a saddle and its ends in our DFT code, with the learned potential PET-MAD choosing the steps (86 atoms): 1,353 s on 16 vCPUs (AMD EPYC).", "rev-vdW-DF2 relaxation of a slab in our DFT code (80 atoms): 67 s on 16 vCPUs (Intel Xeon).", "rev-vdW-DF2 single point on a slab in our DFT code, with a search for lower electronic states, 3 runs (80 to 86 atoms): 36 to 778 s each on 16 vCPUs (AMD EPYC, Intel Xeon).", "r²SCAN+rVV10 single point on a slab in our DFT code, with a search for lower electronic states, 2 runs (80 to 86 atoms): 157 to 229 s each on 16 vCPUs (AMD EPYC).", "optB88-vdW single point on a slab in our DFT code, with a search for lower electronic states, 2 runs (80 to 86 atoms): 60 to 129 s each on 16 vCPUs (AMD EPYC, Intel Xeon).", "RPBE single point on a slab in our DFT code, with a search for lower electronic states, 2 runs (80 to 86 atoms): 55 to 153 s each on 16 vCPUs (AMD EPYC, Intel Xeon).", "searches for saddles and their ends with a learned potential, and not DFT (86 atoms): 7 s on one shared H100.", "rev-vdW-DF2 force constants of an adsorbate by finite differences in our DFT code (86 atoms): 1,664 s on 16 vCPUs (Intel Xeon)."]}